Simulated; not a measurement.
{"formula": "Ho2Cu2In", "space_group": "P4/mbm", "property": "phonon spectrum", "method": {"name": "harmonic phonons by finite displacements in r²SCAN", "program": "Our DFT code for the forces and phonopy 4.13 for the interpolation, with our own scripts for the force constants and sums", "known_error": "In our tests on crystals that r²SCAN makes metals without moments, the entropy at 298 K was typically 2% from the measured one and at worst 13% too low (13 crystals), the highest optical frequency at Γ, without any longitudinal shift, typically 4% and at worst 14% (14), and the zone's boundary wasn't tested."}, "notes": ["The force constants are from frozen waves at 6 distinct wavevectors, on a superlattice that is at least 7 Å across.", "The electrons are smeared by 0.15 eV, which weakens any anomaly that comes from the Fermi surface.", "On a superlattice under 10 Å across the displacements may be off by 5% or more, since it has few of the long waves on which they rest.", "The sums over the modes are given whether or not the crystal survives to each temperature, and leave out anharmonicity, thermal expansion and the electrons' part.", "The sums also lack the part of the 4f electrons that are held in the core.", "The k-points can move a metal's low modes far: in our tests a denser mesh raised one by half in one metal, and made a large imaginary one real in another.", "An instability that the Fermi surface causes between the calculated wavevectors could be missed, as could a weak one to a uniform strain.", "The Debye temperature is that of a Debye spectrum with the same mean frequency, and can lie far from the usual one, which rests on the sound waves.", "The dispersion's lines are in the reciprocal axes of the conventional cell, and run from Γ up to the wave that doubles the primitive cell. A point with * is interpolated, which is least sure for the lowest branches, and can make a real mode imaginary. On a superlattice under 10 Å across, a low mode with * can be off by half or more, as one was in our test of HfVGe.", "Our tests of these vibrations against measurement had no crystal with a partly filled 4f shell in the core.", "The remaining notes are on the crystal's structure and ground state.", "Ho is calculated as trivalent, with its 4f electrons held in the core, so their moment and levels are left out. Its PAW file is pslibrary's, regenerated with an added f projector that was set by agreement with VASP."], "structure": {"cell": {"a": 7.451, "c": 3.692}, "sites": [["Ho", "4g", 0.1721, 0.6721, 0], ["Cu", "4h", 0.3799, 0.8799, 0.5], ["In", "2b", 0, 0, 0.5]], "relaxed_in": "r²SCAN", "starting_structure": "a calculated one from the Open Quantum Materials Database"}, "values": {"has_imaginary_modes": false, "highest_frequency_cm-1": 186, "optical_frequencies_at_gamma_cm-1": [69, 69, 71, 75, 81, 82, 85, 85, 88, 97, 112, 112, 114, 123, 123, 130, 136, 139, 139, 139, 144, 144, 146, 146, 155, 183, 186], "frequencies_at_zone_boundary_cm-1": {"A": [33, 33, 67, 67, 78, 78, 78, 78, 84, 84, 86, 86, 88, 88, 110, 110, 122, 122, 126, 126, 127, 127, 134, 134, 143, 143, 149, 149, 184, 184], "Z": [41, 43, 57, 73, 73, 73, 73, 75, 81, 81, 98, 106, 106, 108, 111, 111, 116, 117, 122, 122, 129, 129, 130, 130, 133, 145, 154, 154, 180, 185], "X": [44, 44, 48, 48, 64, 64, 75, 75, 86, 86, 92, 92, 95, 95, 111, 111, 123, 123, 136, 136, 141, 141, 142, 142, 144, 144, 150, 150, 186, 186], "R": [45, 45, 58, 58, 73, 73, 77, 77, 89, 89, 92, 92, 98, 98, 108, 108, 117, 117, 127, 127, 131, 131, 140, 140, 143, 143, 144, 144, 184, 184], "M": [49, 49, 52, 52, 65, 65, 66, 66, 91, 91, 94, 94, 97, 97, 106, 106, 115, 115, 136, 136, 137, 137, 144, 144, 147, 147, 148, 148, 184, 184]}, "dispersion_cm-1": {"(ζ, 0, 0)": {"ζ = 0": [0, 0, 0, 69, 69, 71, 75, 81, 82, 85, 85, 88, 97, 112, 112, 114, 123, 123, 130, 136, 139, 139, 139, 144, 144, 146, 146, 155, 183, 186], "ζ = 1/4*": [23, 24, 40, 60, 64, 69, 71, 81, 84, 85, 85, 93, 96, 105, 111, 113, 122, 125, 132, 137, 138, 140, 141, 143, 145, 146, 146, 153, 185, 186], "ζ = 1/2": [44, 44, 48, 48, 64, 64, 75, 75, 86, 86, 92, 92, 95, 95, 111, 111, 123, 123, 136, 136, 141, 141, 142, 142, 144, 144, 150, 150, 186, 186]}, "(ζ, ζ, 0)": {"ζ = 0": [0, 0, 0, 69, 69, 71, 75, 81, 82, 85, 85, 88, 97, 112, 112, 114, 123, 123, 130, 136, 139, 139, 139, 144, 144, 146, 146, 155, 183, 186], "ζ = 1/4*": [26, 34, 56, 58, 61, 68, 71, 73, 85, 86, 87, 95, 97, 102, 110, 115, 120, 121, 133, 138, 139, 139, 142, 143, 144, 146, 147, 152, 185, 186], "ζ = 1/2": [49, 49, 52, 52, 65, 65, 66, 66, 91, 91, 94, 94, 97, 97, 106, 106, 115, 115, 136, 136, 137, 137, 144, 144, 147, 147, 148, 148, 184, 184]}, "(0, 0, ζ)": {"ζ = 0": [0, 0, 0, 69, 69, 71, 75, 81, 82, 85, 85, 88, 97, 112, 112, 114, 123, 123, 130, 136, 139, 139, 139, 144, 144, 146, 146, 155, 183, 186], "ζ = 1/4*": [49, 49, 58, 62, 71, 71, 73, 78, 81, 81, 85, 93, 96, 103, 116, 116, 117, 117, 126, 130, 130, 138, 139, 139, 143, 146, 149, 149, 183, 184], "ζ = 1/2": [41, 43, 57, 73, 73, 73, 73, 75, 81, 81, 98, 106, 106, 108, 111, 111, 116, 117, 122, 122, 129, 129, 130, 130, 133, 145, 154, 154, 180, 185]}}, "density_of_states": {"bin_width_cm-1": 10, "percent_of_modes": [0, 0, 0, 1, 4, 4, 7, 9, 9, 9, 3, 11, 6, 14, 12, 3, 0, 0, 7]}, "mean_frequency_cm-1": 109, "mean_frequency_by_element_cm-1": {"Ho": 92, "Cu": 133, "In": 95}, "debye_temperature_of_the_mean_frequency_K": 209, "widest_gap_cm-1": 25, "branch_groups": [{"branches": 28, "range_cm-1": [0, 155], "kinetic_energy_percent": {"Ho": 42, "Cu": 36, "In": 21}}, {"branches": 2, "range_cm-1": [180, 186], "kinetic_energy_percent": {"Cu": 93}}], "zero_point_energy_meV_per_atom": 20.2, "vibrational_free_energy_meV_per_atom": {"50 K": 19, "100 K": 13, "200 K": -15, "298 K": -54, "600 K": -219, "1000 K": -498}, "vibrational_entropy_J_per_K_mol_atoms": {"50 K": 6.7, "100 K": 18.2, "200 K": 33.5, "298 K": 43.1, "600 K": 60.3, "1000 K": 73.0}, "isochoric_heat_capacity_J_per_K_mol_atoms": {"50 K": 12.2, "100 K": 20.2, "200 K": 23.6, "298 K": 24.3, "600 K": 24.8, "1000 K": 24.9}, "isochoric_specific_heat_at_298_K_J_per_g_K": 0.213, "mean_on_site_force_constant_N_per_m": {"Ho": 92, "Cu": 71, "In": 65}, "rms_displacement_along_one_axis_at_298_K_Å": {"Ho": 0.092, "Cu": 0.101, "In": 0.104}, "rms_displacement_along_one_axis_at_0_K_Å": {"Ho": 0.036, "Cu": 0.047, "In": 0.042}, "rms_displacement_by_axis_at_298_K_Å": {"Ho": {"c": 0.088, "perpendicular to c": 0.094}, "Cu": {"c": 0.112, "perpendicular to c": 0.096}, "In": {"c": 0.126, "perpendicular to c": 0.09}}}, "ground_state": {"method": "r²SCAN", "program": "our DFT code", "energy_above_hull_meV_per_atom": 0, "magnetic_order_without_4f_moments": "none"}, "notes_on_the_results": {"notes": ["The zone's boundary is listed only where a wave doubles the cell. The softest mode there has 48% of its kinetic energy on Ho and 43% on In. In moves furthest."]}, "run_times": {"this_property": ["Our DFT code, r²SCAN single point (10 atoms, 320 k-points): 28 s on 4 vCPUs (Intel Xeon).", "Our DFT code, r²SCAN single point, 24 runs: from 29 s (10 atoms, 320 k-points) to 3.8 min (20 atoms, 160 k-points) on 16 vCPUs (Intel Xeon), summing to 44 min.", "phonopy, phonon spectrum and thermal properties from given force constants (10 atoms): 1 s on 4 vCPUs (Intel Xeon).", "phonopy, phonon density of states from given force constants (10 atoms): 1 s on 4 vCPUs (Intel Xeon).", "phonopy, phonon dispersion from given force constants (10 atoms): 1 s on 4 vCPUs (Intel Xeon).", "Together these used 12 vCPU-hours."]}}